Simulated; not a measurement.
{"formula": "SrCa4Pd", "space_group": "Immm", "property": "Bader charges", "method": {"name": "r²SCAN, with Bader's analysis of the density", "program": "our DFT code", "known_error": "In our tests on over 100 crystals, our DFT code's and VASP's mean charges of an element differed by 0.01 e in the median, and by about 0.3 e at most, in perchlorates, where our DFT code's match a calculation with all the electrons."}, "notes": ["Sites are numbered by element in the order of the structure's list, and are given only where an element's atoms differ by 0.05 e or more.", "A Bader charge is not an oxidation state: in a salt it's usually smaller, and in an alloy it also counts how the atoms share the space.", "Our own script averages the atoms' charges, and gives any maximum of the density on a bond between two like atoms of a non-metal or metalloid to those atoms.", "Electrons between the atoms, as in an electride, count as an atom's unless the density has a maximum there."], "structure": {"cell": {"a": 6.629, "b": 7.964, "c": 17.616}, "sites": [["Sr", "4i", 0, 0, 0.2021], ["Ca", "4g", 0, 0.2307, 0], ["Ca", "4j", 0.5, 0, 0.3389], ["Ca", "8l", 0, 0.2485, 0.3955], ["Pd", "4f", 0.2886, 0.5, 0]], "relaxed_in": "r²SCAN", "starting_structure": "a calculated one from the Alexandria database"}, "values": {"mean_charges_e": {"Sr": 0.7, "Ca": 0.62, "Pd": -3.18}, "charges_of_unlike_sites_e": {"Ca1": 0.5, "Ca2": 0.49, "Ca3": 0.74}, "mean_basin_volumes_Å3": {"Sr": 37.8, "Ca": 33.0, "Pd": 62.9}}, "ground_state": {"method": "r²SCAN", "program": "our DFT code", "energy_above_hull_meV_per_atom": 61, "magnetic_order": "none"}, "run_times": {"this_property": ["Our DFT code, r²SCAN single point with Bader charges (12 atoms, 200 k-points): 15 s on 16 vCPUs (AMD EPYC)."]}}